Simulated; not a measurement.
{"material": "amorphous SiO₂/largely crystalline HfO₂ with an oxide layer of 50% La and 50% Zr", "family": "dipole layers between amorphous silica and largely crystalline hafnia", "design": {"dopant": "Zr", "codopant": "La", "share": 50}, "added_cations_1e14_per_cm2": {"La": 3.63, "Zr": 3.63}, "method": "Learned potentials made this structure. NEP89 quenched the two films, and PET-MAD relaxed them, and then, with every mass set to 25 u, melted the middle of the stack at 5000 K, held it at 3200 K for 4.5 ps, cooled it to 1400 K in 9 ps and then to 100 K, and relaxed it. r²SCAN at 500 eV (PAW, Γ point, dipole correction) then relaxed it for up to 12 steps, towards 0.12 eV/Å. Atoms tagged 0 stayed where the potentials put them, and those tagged 2 moved as one body. The undoped stacks' and crystalline oxides' values were calculated beforehand in the DFT code, with the same PAW files. A threshold shift is the vacuum step of a blank, which is the same stack with a layer of HfO₂, less this stack's.", "check_against_measurements": "This method missed its check: for six elements, differences between mean shifts were 0.32 V off, where 0.25 was allowed and predicting no change gives 0.44. That supports a large change's direction, and not its size. The other quantities are unchecked. No measured shift was compared for Zr.", "limits": "There is no silicon channel, gate metal or fixed charge, and the layer was put at the interface by hand. The potentials have no explicit long-range electrostatics. PET-MAD's energies favour large dipoles more than r²SCAN's do, so it probably exaggerates differences between layers. The slab's free faces can set its gap. The melt's height is fixed by an assumed volume for each oxide, which the added thickness mostly repeats.", "note": "This is one small glass. Its step scatters from glass to glass by 0.6 to 1.2 V, depending on the layer, so only the mean of many is a prediction. A state's shares are as the DFT code divides it among the atoms, and another division would give other shares.", "zero_of_the_shifts": "The blank only adds HfO₂ to HfO₂, which should shift nothing, yet its vacuum step lies 0.26 ± 0.05 V from that of the stack with no layer, for an unknown cause. So the zero of these shifts is unsure by about that much, and those from the blank were mostly more negative than the measured ones.", "threshold_shift_of_all_cells_V": {"mean": -0.437, "standard_error": 0.067, "cells": 128, "mean_from_the_stack_with_no_layer": -0.173}, "r2SCAN": {"vacuum_step_hafnia_less_silica_eV": -0.195, "slab_gap_eV": 3.596, "highest_filled_state_shares": {"Si": 0.0, "O": 0.95, "Hf": 0.05, "La": 0.01, "Zr": 0.0}, "lowest_empty_state_shares": {"Si": 0.02, "O": 0.41, "Hf": 0.13, "La": 0.08, "Zr": 0.36}, "threshold_shift_V": -1.333, "largest_force_left_eV_per_angstrom": 0.38, "dopants": {"La": {"effective_coordination_number": 5.24, "oxygen_bond_angstrom": 2.43, "share_of_its_oxygens_on_Si": 0.2, "share_of_its_oxygens_on_Hf": 0.8}, "Zr": {"effective_coordination_number": 5.45, "oxygen_bond_angstrom": 2.099, "share_of_its_oxygens_on_Si": 0.56, "share_of_its_oxygens_on_Hf": 0.44}}, "Si_O_Si_bridges": 42, "oxygens_on_one_Si": 12, "O_O_bonds": 0}, "structure_from_the_learned_potentials": {"cell_angstrom": [10.5, 10.5, 29.0], "elements": "Si O O O O O O O O O Si O Si O O Si Si Si O O O O Si O O O O O Si O O Si O O O Si Si O O O O O O O O Si O Si O O Si Si Si O Si Si Si Si O O Si O O Si O O O Si O O Si O O O Hf Hf Hf O O Hf Hf O O O O Hf O O O Hf O O Hf O O O Hf O O Hf Hf Hf O Hf O O O O Hf O Hf O O O Hf Hf O O O O Hf O Hf O Hf O O O O Hf O O O O O O O Hf O O O O Hf Hf O La O O La O O Zr O La O Zr O O O O O Zr O Zr La O", "tags": "1011111110001011000010010010010011111100010010001011111110001100110001112112111111112222111212121212212112212222211121222121221212221121112112221111111111111111111111", "positions_angstrom": [[6.276, 4.218, 11.377], [1.604, 3.578, 8.413], [9.045, 1.603, 9.436], [1.178, 0.697, 13.727], [7.484, 5.267, 11.773], [8.14, 9.626, 9.565], [9.834, 1.044, 11.904], [5.758, 4.675, 9.937], [5.565, 9.08, 10.216], [5.848, 6.997, 8.776], [1.526, 3.075, 6.88], [8.261, 9.441, 5.148], [10.311, 1.486, 10.421], [1.726, 1.472, 6.814], [9.753, 6.631, 11.662], [0.676, 6.934, 10.87], [8.939, 3.014, 5.795], [4.393, 4.19, 6.822], [9.164, 0.213, 7.272], [5.529, 4.785, 5.763], [4.819, 1.003, 10.28], [5.599, 0.946, 5.977], [9.341, 0.075, 5.654], [9.98, 9.121, 13.202], [7.541, 5.536, 7.333], [2.897, 3.779, 6.216], [6.773, 2.68, 11.258], [0.413, 10.182, 5.392], [8.28, 0.438, 8.592], [2.944, 3.793, 10.779], [4.138, 5.215, 8.054], [7.196, 8.347, 5.781], [1.08, 5.538, 10.152], [7.48, 7.97, 11.58], [0.799, 0.363, 9.807], [10.18, 0.201, 13.241], [1.476, 9.48, 9.268], [2.834, 5.35, 13.003], [1.435, 9.415, 7.632], [3.192, 10.084, 5.744], [8.231, 4.339, 5.091], [0.465, 2.967, 10.675], [5.116, 2.912, 7.517], [6.744, 0.899, 8.307], [8.356, 6.603, 9.536], [7.1, 5.345, 5.773], [7.702, 2.66, 6.818], [7.386, 6.855, 8.277], [2.972, 9.518, 9.898], [7.171, 6.848, 5.093], [1.554, 3.993, 9.968], [4.823, 5.895, 9.401], [5.899, 1.322, 11.492], [5.049, 4.207, 12.448], [4.464, 10.074, 9.578], [8.211, 6.586, 11.151], [7.072, 9.308, 10.765], [1.708, 10.411, 6.376], [7.702, 8.119, 7.31], [9.097, 1.572, 5.003], [4.2, 0.379, 16.428], [2.758, 2.779, 13.223], [4.488, 10.1, 7.973], [6.295, 1.896, 7.115], [0.692, 8.155, 9.801], [0.833, 8.887, 15.695], [5.653, 8.899, 5.798], [4.717, 10.113, 6.364], [10.487, 3.394, 6.306], [4.046, 6.576, 10.661], [3.409, 4.009, 12.356], [1.511, 7.433, 12.166], [4.68, 5.957, 23.997], [1.599, 4.368, 18.566], [5.882, 7.778, 15.762], [6.119, 9.46, 22.47], [7.307, 7.654, 19.859], [9.633, 4.462, 17.725], [7.334, 9.188, 15.684], [5.082, 0.681, 19.56], [0.052, 6.11, 18.57], [0.934, 6.356, 20.334], [4.732, 4.131, 18.572], [3.638, 2.055, 20.114], [2.238, 5.959, 23.946], [0.868, 2.459, 22.465], [9.931, 9.458, 23.997], [5.004, 0.71, 22.179], [3.554, 6.112, 20.04], [2.074, 0.613, 19.855], [6.787, 0.621, 18.267], [10.253, 7.709, 22.182], [8.568, 5.101, 16.023], [5.005, 7.708, 22.184], [2.385, 7.255, 14.58], [10.254, 4.21, 22.181], [8.535, 8.79, 17.251], [2.238, 2.459, 23.938], [6.837, 6.021, 15.693], [8.784, 4.207, 23.574], [6.122, 2.458, 22.475], [3.176, 4.178, 19.851], [9.931, 5.958, 23.997], [2.514, 7.766, 19.969], [1.19, 0.905, 18.037], [5.004, 4.207, 22.183], [2.28, 0.706, 21.983], [1.103, 9.421, 20.38], [0.869, 5.96, 22.471], [2.238, 9.462, 23.944], [3.532, 4.206, 23.571], [7.489, 2.461, 23.953], [7.532, 4.204, 21.99], [3.599, 9.65, 19.699], [0.29, 2.77, 18.328], [2.704, 7.979, 16.372], [7.532, 0.714, 21.99], [6.397, 2.118, 20.341], [7.531, 7.708, 21.989], [4.679, 9.458, 23.994], [3.532, 0.707, 23.568], [8.665, 3.529, 14.839], [6.118, 5.957, 22.473], [6.278, 6.039, 20.367], [3.533, 7.707, 23.572], [7.489, 9.462, 23.944], [8.792, 6.328, 19.506], [2.282, 4.21, 21.984], [6.821, 7.846, 17.892], [8.783, 7.708, 23.573], [9.932, 2.457, 23.994], [10.253, 0.708, 22.179], [5.132, 7.473, 13.943], [6.323, 9.596, 20.372], [4.68, 2.456, 23.997], [1.006, 2.362, 20.26], [10.132, 5.78, 14.618], [8.03, 0.588, 19.829], [7.489, 5.96, 23.946], [8.724, 9.244, 19.286], [1.709, 7.454, 18.041], [2.281, 7.708, 21.988], [0.869, 9.459, 22.469], [8.784, 0.708, 23.573], [4.226, 6.661, 16.582], [0.235, 3.372, 14.008], [9.024, 2.196, 19.178], [9.499, 7.048, 16.971], [7.295, 4.159, 19.417], [7.007, 0.134, 11.682], [4.117, 1.067, 17.841], [0.46, 7.543, 14.037], [0.52, 2.563, 16.163], [4.977, 4.459, 16.45], [9.423, 0.923, 14.488], [3.634, 7.31, 12.654], [4.366, 9.23, 16.467], [3.414, 9.422, 12.914], [5.189, 1.13, 15.412], [9.341, 0.144, 16.963], [7.095, 3.758, 16.995], [0.597, 0.495, 16.004], [2.756, 0.462, 15.662], [3.366, 0.718, 13.621], [7.564, 1.444, 15.941], [5.04, 1.411, 12.817]]}, "structure_after_r2SCAN": {"cell_angstrom": [10.5, 10.5, 29.0], "elements": "Si O O O O O O O O O Si O Si O O Si Si Si O O O O Si O O O O O Si O O Si O O O Si Si O O O O O O O O Si O Si O O Si Si Si O Si Si Si Si O O Si O O Si O O O Si O O Si O O O Hf Hf Hf O O Hf Hf O O O O Hf O O O Hf O O Hf O O O Hf O O Hf Hf Hf O Hf O O O O Hf O Hf O O O Hf Hf O O O O Hf O Hf O Hf O O O O Hf O O O O O O O Hf O O O O Hf Hf O La O O La O O Zr O La O Zr O O O O O Zr O Zr La O", "tags": "1011111110001011000010010010010011111100010010001011111110001100110001112112111111112222111212121212212112212222211121222121221212221121112112221111111111111111111111", "positions_angstrom": [[6.292, 4.168, 11.324], [1.604, 3.578, 8.413], [9.059, 1.611, 9.409], [1.225, 0.508, 13.633], [7.485, 5.224, 11.73], [8.155, 9.616, 9.549], [9.886, 1.064, 11.865], [5.775, 4.649, 9.892], [5.58, 9.064, 10.183], [5.848, 6.997, 8.776], [1.526, 3.075, 6.88], [8.261, 9.441, 5.148], [10.333, 1.49, 10.378], [1.726, 1.472, 6.814], [9.744, 6.59, 11.619], [0.648, 6.919, 10.8], [8.939, 3.014, 5.795], [4.393, 4.19, 6.822], [9.164, 0.213, 7.272], [5.529, 4.785, 5.763], [4.792, 0.965, 10.322], [5.599, 0.946, 5.977], [9.341, 0.075, 5.654], [10.029, 9.005, 12.824], [7.541, 5.536, 7.333], [2.897, 3.779, 6.216], [6.788, 2.634, 11.194], [0.413, 10.182, 5.392], [8.28, 0.438, 8.592], [2.929, 3.833, 10.767], [4.138, 5.215, 8.054], [7.196, 8.347, 5.781], [1.028, 5.533, 10.058], [7.462, 7.927, 11.54], [0.831, 0.377, 9.773], [10.228, 0.048, 13.088], [1.469, 9.467, 9.258], [2.904, 5.292, 13.057], [1.435, 9.415, 7.632], [3.192, 10.084, 5.744], [8.231, 4.339, 5.091], [0.473, 2.971, 10.658], [5.116, 2.912, 7.517], [6.744, 0.899, 8.307], [8.367, 6.586, 9.514], [7.1, 5.345, 5.773], [7.702, 2.66, 6.818], [7.386, 6.855, 8.277], [2.967, 9.465, 9.872], [7.171, 6.848, 5.093], [1.546, 4.007, 9.953], [4.834, 5.878, 9.388], [5.919, 1.285, 11.494], [5.065, 4.13, 12.385], [4.454, 10.046, 9.582], [8.2, 6.551, 11.125], [7.081, 9.28, 10.742], [1.708, 10.411, 6.376], [7.702, 8.119, 7.31], [9.097, 1.572, 5.003], [4.056, 0.052, 16.385], [2.81, 2.675, 13.131], [4.488, 10.1, 7.973], [6.295, 1.896, 7.115], [0.644, 8.16, 9.759], [0.131, 8.737, 15.524], [5.653, 8.899, 5.798], [4.717, 10.113, 6.364], [10.487, 3.394, 6.306], [4.043, 6.539, 10.63], [3.427, 3.97, 12.342], [1.515, 7.325, 12.08], [4.85, 5.732, 23.668], [1.635, 4.174, 18.198], [6.047, 7.586, 15.622], [6.289, 9.235, 22.142], [7.494, 7.424, 19.521], [9.626, 4.188, 17.489], [7.462, 9.007, 15.383], [5.172, 0.48, 19.366], [0.157, 5.853, 18.267], [1.078, 6.11, 20.017], [4.688, 3.811, 18.206], [3.806, 1.87, 19.928], [2.408, 5.734, 23.617], [1.039, 2.234, 22.136], [10.101, 9.234, 23.668], [5.174, 0.485, 21.85], [3.663, 5.834, 19.7], [2.215, 0.377, 19.521], [6.723, 0.493, 17.938], [10.423, 7.484, 21.854], [8.574, 4.853, 15.782], [5.175, 7.483, 21.855], [2.239, 7.374, 14.444], [10.424, 3.985, 21.852], [8.799, 8.6, 16.831], [2.408, 2.234, 23.61], [6.88, 5.792, 15.339], [8.955, 3.983, 23.245], [6.292, 2.234, 22.147], [3.182, 3.906, 19.545], [10.101, 5.734, 23.668], [2.671, 7.512, 19.67], [1.119, 0.654, 17.812], [5.174, 3.983, 21.854], [2.45, 0.482, 21.655], [1.253, 9.206, 20.046], [1.04, 5.735, 22.142], [2.409, 9.238, 23.615], [3.702, 3.982, 23.243], [7.66, 2.237, 23.624], [7.702, 3.98, 21.661], [3.754, 9.36, 19.502], [0.334, 2.564, 18.072], [2.888, 7.849, 16.205], [7.702, 0.489, 21.661], [6.55, 1.889, 20.037], [7.701, 7.484, 21.66], [4.85, 9.233, 23.666], [3.702, 0.482, 23.24], [8.666, 3.266, 14.585], [6.289, 5.733, 22.144], [6.418, 5.84, 20.023], [3.704, 7.482, 23.244], [7.659, 9.237, 23.615], [8.944, 6.074, 19.262], [2.452, 3.986, 21.656], [7.047, 7.555, 17.53], [8.954, 7.483, 23.244], [10.103, 2.232, 23.665], [10.423, 0.483, 21.85], [5.097, 7.434, 13.834], [6.506, 9.394, 20.036], [4.85, 2.231, 23.669], [1.252, 2.223, 19.916], [10.119, 5.534, 14.317], [8.119, 0.35, 19.415], [7.66, 5.735, 23.617], [8.864, 9.008, 18.882], [1.774, 7.308, 17.731], [2.452, 7.484, 21.66], [1.039, 9.234, 22.14], [8.955, 0.483, 23.245], [4.289, 6.502, 16.341], [0.207, 3.179, 13.749], [9.139, 2.014, 19.04], [9.555, 6.688, 16.684], [7.418, 3.932, 19.133], [7.03, 0.1, 11.658], [3.844, 0.742, 17.786], [0.29, 7.393, 13.895], [0.64, 2.356, 15.909], [4.984, 4.241, 16.132], [9.425, 0.677, 14.336], [3.612, 7.284, 12.586], [4.649, 9.038, 16.453], [3.502, 9.414, 12.727], [4.75, 1.03, 15.314], [9.208, 0.164, 16.844], [7.111, 3.528, 16.684], [0.516, 0.3, 15.857], [2.622, -0.382, 15.653], [3.418, 0.623, 13.573], [7.478, 1.233, 15.65], [5.156, 1.378, 12.876]]}, "run_times": ["melt and quench of 2 cells with the learned potential PET-MAD, 64 runs (166 atoms): 2,901 to 5,282 s each on 4 vCPUs (AMD EPYC, Intel Xeon).", "r²SCAN relaxation, 128 runs (166 atoms): 140 to 1,942 s each on 16 vCPUs (AMD EPYC, Intel Xeon).", "HSE06 single point, 4 runs (166 atoms): 425 to 568 s each on 16 vCPUs (AMD EPYC)."]}